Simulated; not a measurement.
{"formula": "Zr4ZnAl", "space_group": "I422", "property": "relaxed structure and formation energy", "method": {"name": "r²SCAN", "program": "dft", "known_error": "On alloys and other crystals with few anions or none in our tests, it missed measured formation enthalpies by 0.05 eV per atom and volumes by 1.5% on average. Its competing phases and elements may have used any of our builds. Put on one zero, their energies agreed within 0.13 meV per atom in nine of ten, but about one magnetic run in fifty ended in another state."}, "notes": ["A learned potential took the relaxation's first steps, and DFT finished it. No distortion of lower symmetry was looked for, except any that an order of spins or orbitals brings, so the crystal may be unstable against one.", "The hull is built from a list of measured and predicted phases of these elements, in the same method. Most of those were relaxed by a learned potential and then loosely by DFT, which in a few left the potential's cell as it was.", "In our tests the cohesive energies of 22 transition metals missed by 0.4 eV per atom on average, and a compound carries its elements' errors in proportion.", "The states at the Fermi level are averaged over about 0.1 eV.", "The formation energy is relative to ω-Zr (lower in r²SCAN than its usual form), hcp Zn and fcc Al.", "Our list of phases has no other structure of this formula, so none was compared."], "structure": {"cell": {"a": 7.017, "c": 4.978}, "sites": [["Zr", "8j", 0.152, 0.652, 0.25], ["Zn", "2a", 0, 0, 0], ["Al", "2b", 0, 0, 0.5]], "relaxed_in": "r²SCAN", "before_relaxation": {"source": "a calculated one from the Alexandria database", "space_group": "I422", "cell": {"a": 7.026, "c": 5.006}, "sites": [["Zr", "8j", 0.1521, 0.6521, 0.25], ["Zn", "2a", 0, 0, 0], ["Al", "2b", 0, 0, 0.5]]}}, "values": {"formation_energy_eV_per_atom": -0.28, "energy_above_hull_meV_per_atom": 33, "cohesive_energy_eV_per_atom": 4.92, "band_gap_eV": 0.0, "states_at_fermi_level_per_eV_per_atom": 0.66, "unenhanced_sommerfeld_coefficient_mJ_per_K2_per_mol_of_atoms": 1.55, "density_g_per_cm3": 6.19, "volume_Å3_per_atom": 20.43, "magnetic_order": "none", "dimensions_of_bonding": 3, "is_polar": false, "nearest_neighbours_Å": {"Zn–Al": 2.49, "Zr–Zn": 2.94}, "neighbours": {"Zr": "2 Zn at 2.94 Å, 2 Al at 2.94 Å and 11 Zr (7 at 3.02 to 3.28 and 4 at 3.77 Å)", "Zn": "2 Al at 2.49 Å (180° apart) and 8 Zr at 2.94 Å", "Al": "2 Zn at 2.49 Å (180° apart) and 8 Zr at 2.94 Å"}, "lowest_mixture_of_other_formulas": [{"formula": "Zr3Al", "space_group": "Pm-3m", "share_of_atoms": 0.667, "formation_energy_eV_per_atom": -0.309, "structure_is_from": "the Materials Project"}, {"formula": "ZrZn", "space_group": "Pm-3m", "share_of_atoms": 0.333, "formation_energy_eV_per_atom": -0.322, "structure_is_from": "the Materials Project"}], "energy_above_that_mixture_meV_per_atom": 33}, "notes_on_the_results": {"notes": ["No lower state came from starting with parallel or opposed spins."]}, "run_times": {"relaxation_and_ground_state": ["The learned potential PET-MAD, first guess at the structure, which DFT may not use (6 atoms): 17 s on 4 vCPUs (AMD EPYC).", "r²SCAN single point, 11 runs: from 7 s (6 atoms, 256 k-points, light settings) to 26 s (6 atoms, 256 k-points, spin-polarised, light settings) on 4 vCPUs (AMD EPYC), summing to 3.0 min.", "r²SCAN relaxation, 2 runs (6 atoms): 14 s (320 k-points, 4 steps) and 20 s (7×7×7 k-mesh, 8 steps) on 4 vCPUs (AMD EPYC).", "r²SCAN relaxation (6 atoms, 720 k-points, 6 steps): 11 s on 16 vCPUs (AMD EPYC).", "r²SCAN single point with band energies (6 atoms, 360 k-points, bands at 216 k-points): 27 s on 4 vCPUs (AMD EPYC).", "Together these used 20 vCPU-minutes."]}}